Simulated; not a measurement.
{"formula": "La6Ru3Au", "space_group": "P2_1/m", "property": "orbital make-up of the electronic states", "method": {"name": "r²SCAN, with Löwdin's projections of the states", "program": "our DFT code", "known_error": "In our tests on 61 crystals, our DFT code and VASP agreed within 0.05 eV on a centre and 1 point on a share nine times in ten, but another choice of orbitals often changes a share by 10 to 60% of itself, and typically moves a centre by 0.1 eV, or by 0.3 for an early metal's d and 0.7 for a metal's p."}, "notes": ["Our DFT code projects the states on free atoms' orbitals, made orthogonal by Löwdin's method, and our own script averages over energy, so counts and shares are approximate.", "A shell's centre is the mean energy of the middle 80% of its filled states, over all its element's atoms, and its marks are the means around their 10% and 90% points. Its count includes its share of the bonds, so a formally empty shell has one too.", "Energies are from the Fermi level, and states are counted down to −12 eV, or −17 for La 5d. A shell may have gaps between its marks, so its centre is a mean and needn't be a level. Weight in a distant band can pull a mark far out, and the centre too.", "Densities of states are of both spins, and are converged to about 5%, except beside narrow peaks and in dips. Those at the Fermi level are averaged over about 0.1 eV, so beside a steep edge they take in its tail.", "The rest of the states lies in shells that aren't named, such as most elements' outer s, or in no orbital, as between the atoms. Most metals' empty p shells aren't projected on, so their neighbours' counts and shares take in part of that weight.", "The d shell of La is wide enough to take in part of the neighbours' states, so its weight in the filled states and at the Fermi level can be too high.", "The f shell of La is empty in the free atom, so its count is mixed in from other states, and its weight in the filled states and at the Fermi level depends much on the projection.", "These states are calculated without spin–orbit coupling, which would split Au 5d."], "structure": {"cell": {"a": 12.091, "b": 4.222, "c": 11.989, "beta": 109.53}, "sites": [["La", "2e", 0.0496, 0.25, 0.4007], ["La", "2e", 0.1071, 0.25, 0.9423], ["La", "2e", 0.3765, 0.25, 0.5488], ["La", "2e", 0.5678, 0.25, 0.9073], ["La", "2e", 0.734, 0.25, 0.2394], ["La", "2e", 0.7866, 0.25, 0.7378], ["Ru", "2e", 0.0378, 0.25, 0.1769], ["Ru", "2e", 0.3413, 0.25, 0.9046], ["Ru", "2e", 0.7878, 0.25, 0.4895], ["Au", "2e", 0.4304, 0.25, 0.3]], "relaxed_in": "r²SCAN", "starting_structure": "a calculated one from the Alexandria database"}, "values": {"filled_shells": {"La 5d": {"electrons_per_atom": 2.1, "centre_eV": -1.81, "lower_mark_eV": -3.5, "upper_mark_eV": -0.4}, "La 4f": {"electrons_per_atom": 0.2, "centre_eV": -1.69, "lower_mark_eV": -2.7, "upper_mark_eV": -0.6}, "Ru 4d": {"electrons_per_atom": 7.5, "centre_eV": -1.9, "lower_mark_eV": -2.7, "upper_mark_eV": -1.2}, "Au 5d": {"electrons_per_atom": 9.6, "centre_eV": -4.91, "lower_mark_eV": -5.0, "upper_mark_eV": -4.8}}, "states_at_the_fermi_level_per_eV_per_atom": 0.64, "mean_states_per_eV_per_atom_in_ranges_from_the_fermi_level": {"−1.5 to 0 eV": 0.85, "−0.3 to 0 eV": 0.5, "0 to 0.3 eV": 0.72, "0 to 1.5 eV": 1.03}, "shares_at_the_fermi_level_percent": {"La 5d": 62, "Ru 4d": 10, "La 4f": 5, "Au 5d": 1, "the rest": 22}, "states_at_the_fermi_level_per_eV_per_atom_of_its_element": {"La 5d": 0.66, "La 4f": 0.054, "Ru 4d": 0.22, "Au 5d": 0.043}}, "ground_state": {"method": "r²SCAN", "program": "our DFT code", "energy_above_hull_meV_per_atom": 34, "magnetic_order": "none"}, "notes_on_the_results": {"notes": ["Within 1.5 eV of the Fermi level the density of states, per eV and atom and averaged over about 0.1 eV, is highest (2.42) at the lower end of that range. Within 1.5 eV of the Fermi level it is lowest (0.46) at −0.25 eV."]}, "run_times": {"this_property": ["Our DFT code, r²SCAN single point with density of states (20 atoms, 108 k-points, 576-point k-mesh for the density of states): 2.2 min on 16 vCPUs (AMD EPYC)."]}}